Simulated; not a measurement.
{"formula": "BiAuOTe", "space_group": "P4/nmm", "property": "Bader charges", "method": {"name": "r²SCAN, with Bader's analysis of the density", "program": "our DFT code", "known_error": "In our tests on over 100 crystals, our DFT code's and VASP's mean charges of an element differed by 0.01 e in the median, and by about 0.3 e at most, in perchlorates, where our DFT code's match a calculation with all the electrons."}, "notes": ["A Bader charge is not an oxidation state: in a salt it's usually smaller, and in an alloy it also counts how the atoms share the space.", "Our own script averages the atoms' charges, and gives any maximum of the density on a bond between two like atoms of a non-metal or metalloid to those atoms.", "The values leave out spin–orbit coupling.", "The remaining notes are on the crystal's structure and ground state.", "The ground state's two gaps alone don't show whether spin–orbit coupling has inverted the bands.", "Without spin–orbit coupling, the gap in r²SCAN of a compound of Pb, Bi or Po can be far wider than the real one, as it is in PbTe and Bi₂Te₃.", "With spin–orbit coupling a gap in r²SCAN is usually too narrow, unless the bands are inverted, so it needn't be nearer the real one than the gap without."], "structure": {"origin_choice": 2, "cell": {"a": 4.054, "c": 10.251}, "sites": [["Bi", "2c", 0.25, 0.25, 0.3812], ["Au", "2a", 0.75, 0.25, 0], ["O", "2b", 0.75, 0.25, 0.5], ["Te", "2c", 0.25, 0.25, 0.795]], "relaxed_in": "r²SCAN", "starting_structure": "a calculated one from the Open Quantum Materials Database"}, "values": {"mean_charges_e": {"Bi": 1.65, "Au": -0.07, "O": -1.23, "Te": -0.34}, "mean_basin_volumes_Å3": {"Bi": 20.1, "Au": 21.2, "O": 12.9, "Te": 30.1}}, "ground_state": {"method": "r²SCAN", "program": "our DFT code", "energy_above_hull_meV_per_atom": 99, "magnetic_order": "none"}, "run_times": {"this_property": ["Our DFT code, r²SCAN single point with Bader charges (8 atoms, 256 k-points): 9 s on 4 vCPUs (AMD EPYC)."]}}